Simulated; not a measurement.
{"formula": "Ti2Zn2Sn", "space_group": "Cmmm", "property": "magnetic ground state among collinear orders", "method": {"name": "r²SCAN", "program": "dft", "known_error": "On metals with no moment on V to Ni or in an f shell in our tests, it told rightly whether a magnet has a net moment or is an antiferromagnet in 4 of 7, gave moments to 7 of 18 that have no magnetic order, and made weak magnets' moments several times too large. Its competing phases and elements may have used any of our builds. Put on one zero, their energies agreed within 0.13 meV per atom in nine of ten, but about one magnetic run in fifty ended in another state."}, "notes": ["The moments are spins alone, and a site's is that within a sphere whose radius is about 0.4 of its atom's shortest bond.", "The values with spin–orbit coupling rest on a further run, with no atom moved and the spins started along c. All the others leave it out."], "caution": "Some of these results are doubtful; see the notes after them.", "values": {"magnetic_order": "antiferromagnetic", "kind_of_order_is_decided_in_this_method": false, "net_moment_μB_per_formula_unit": 0.0, "site_moments_μB": {"Ti": [0.31, -0.31]}, "with_spin_orbit": {"sizes_of_spin_moments_μB": {"Ti": 0.31}}, "without_it_on_the_same_k_points": {"sizes_of_spin_moments_μB": {"Ti": 0.31}}, "list_of_orders": [{"order": "the ground state's order (spins opposed in none of the Ti–Ti pairs at 3.03 Å and half at 4.07 Å)", "energy_meV_per_magnetic_atom": -1.7}, {"order": "spins opposed in none of the Ti–Ti pairs at 3.03 Å and all at 4.07 Å", "energy_meV_per_magnetic_atom": -1.0}, {"order": "parallel spins (0.2 μB on Ti)", "energy_meV_per_magnetic_atom": 0}, {"order": "spins opposed in 2/3 of the Ti–Ti pairs at 3.03 Å and half at 4.07 Å (0.5 μB on Ti)", "energy_meV_per_magnetic_atom": 2.2}, {"order": "spins opposed in all of the Ti–Ti pairs at 3.03 Å and half at 4.07 Å (0.4 μB on Ti)", "energy_meV_per_magnetic_atom": 7.2}]}, "structure": {"cell": {"a": 4.199, "b": 13.03, "c": 3.022}, "sites": [["Ti", "4i", 0, 0.1164, 0], ["Zn", "4j", 0, 0.2956, 0.5], ["Sn", "2c", 0.5, 0, 0.5]], "relaxed_in": "r²SCAN", "starting_structure": "a calculated one from the Alexandria database"}, "ground_state": {"method": "r²SCAN", "program": "dft", "energy_above_hull_meV_per_atom": 79}, "notes_on_the_results": {"notes": ["By their coarse meshes of k-points, the list's energies can be several meV off.", "The magnetic order is undecided, since the lowest states are too close to rank with confidence. One of them has a net moment of 0.5 μB per formula unit, and the values are for another. Spins are parallel out to 3.03 Å, and opposed in half of the Ti–Ti pairs at 4.07 Å and in all at 4.20 Å. The spins form alternating (112) layers, 1.4 Å apart. DFT often gives a metal weak moments that the real one lacks, so this one's may not be real.", "This is the lowest state found from 13 collinear starts. The list's distances and energies, per Ti, are from rougher runs with fewer k-points, on the structure relaxed from parallel spins. With the full k-points, and relaxed only where that promised a gain, this state lies 2.5 meV per Ti below parallel spins. Relaxing this order promised next to no gain, so its structure is the one to which the parallel start relaxed. The list leaves out the state without moments, which lies at +9.5."]}}